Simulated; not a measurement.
{"formula": "BaZnFeF7", "space_group": "P2_1/c", "property": "altermagnetism and spin splitting", "method": {"name": "r²SCAN+U (U = 2.5 eV on Fe)", "program": "dft", "known_error": "Its classing of a given order agreed with a second analysis for all 137 antiferromagnets in our tests, so it is as sure as the calculated order and structure."}, "notes": ["These values belong to the calculated collinear order, which may well not be the real one, and another order would have others.", "The remaining notes are on the crystal's structure and ground state.", "In our tests on five chlorides and bromides, the gap in r²SCAN with a U was up to 1.5 eV too narrow. We have tested no fluoride, whose gap may be several eV too narrow.", "r²SCAN+U can choose the wrong magnetic order, or give one to a crystal that really has none."], "caution": "The crystal's structure or ground state is in some doubt; see the notes after the results.", "values": {"is_altermagnet": false, "largest_spin_moment_within_a_sphere_μB": 4.04, "best_other_order_less_best_altermagnet_meV_per_magnetic_atom": -0.6}, "structure": {"cell": {"a": 5.573, "b": 9.926, "c": 9.554, "beta": 92.85}, "sites": [["Ba", "4e", 0.2394, 0.1813, 0.0015], ["Zn", "4e", 0.2006, 0.6027, 0.8102], ["Fe", "4e", 0.3028, 0.609, 0.1877], ["F", "4e", 0.0239, 0.7095, 0.247], ["F", "4e", 0.1104, 0.5412, 0.6255], ["F", "4e", 0.1338, 0.0509, 0.6278], ["F", "4e", 0.2433, 0.6917, 0.001], ["F", "4e", 0.3864, 0.0572, 0.3783], ["F", "4e", 0.3904, 0.5404, 0.367], ["F", "4e", 0.4779, 0.7222, 0.7474]], "relaxed_in": "r²SCAN+U (U = 2.5 eV on Fe)", "starting_structure": "a measured one from the Crystallography Open Database"}, "ground_state": {"method": "r²SCAN+U", "program": "dft", "energy_above_hull_meV_per_atom": 0, "magnetic_order": "antiferromagnetic", "kind_of_order_is_decided_in_this_method": false}, "notes_on_the_results": {"notes": ["In the calculated order, spins are opposed in all of the Fe–Fe pairs at 4.81 Å and in all at 5.26 Å. The real crystal's pattern can be another.", "It isn't an altermagnet, since an inversion takes one spin's atoms to the other's, which makes the two spins' bands the same at every k-point. Of the orders that were searched, the best altermagnet lies 0.6 meV per Fe higher. That compares the best order of each sort on the structure and k-points of the search's rougher runs, and so leaves out what each gains by relaxing.", "The remaining notes are on the crystal's structure and ground state.", "The magnetic order is undecided, since the lowest states are too close to rank with confidence."]}}